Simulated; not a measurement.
{"formula": "NbIrSe4", "space_group": "Cm", "property": "piezoelectric response", "method": {"name": "r²SCAN+rVV10, from the Berry phases and stresses of strained cells, the Born charges and the vibrations at Γ, at 0 K, with the response to a field in r²SCAN", "program": "dft", "known_error": "In our tests of r²SCAN on three crystals like wurtzite, d₃₃ was 2 to 20% from the measured one, and a soft crystal's coefficients, or those whose electrons' and atoms' parts largely cancel, can be much further off."}, "notes": ["The coefficients are the independent ones of one domain, in Voigt's notation, with x along a and y in the plane of a and b. e is for a held strain, and d for a free crystal. Both change sign in the inverted crystal.", "The values leave out spin–orbit coupling."], "caution": "Some of these results are doubtful; see the notes after them.", "values": {"largest_longitudinal_e_C_per_m2": 0.48, "largest_longitudinal_d_pC_per_N": null, "largest_shear_d_pC_per_N": null, "size_of_hydrostatic_d_pC_per_N": 6.2, "largest_longitudinal_g_mV_m_per_N": null, "largest_thickness_coupling_k2_percent": 0.9, "largest_shear_thickness_coupling_k2_percent": null, "largest_clamped_film_e31f_C_per_m2": 0.62, "largest_harvesting_figure_GPa": null, "e_C_per_m2": {"e11": -0.07, "e12": -0.05, "e13": 0.23, "e15": -0.03, "e24": 0.47, "e26": -0.38, "e31": 0.06, "e32": 0.1, "e33": -0.01, "e35": 0.15}, "d_pC_per_N": null, "elastic_constants_GPa": {"C11": 40.1, "C12": 22.7, "C13": 28.5, "C22": 158, "C23": 38.9, "C33": 136, "C44": 45.4, "C55": 15.4, "C66": 25.3, "C15": -0.5, "C25": -9.6, "C35": -37.8, "C46": -14.7}}, "structure": {"cell": {"a": 13.208, "b": 3.598, "c": 5.873, "beta": 109.68}, "sites": [["Ir", "2a", 0, 0, 0], ["Nb", "2a", 0.49, 0, 0.5967], ["Se", "2a", 0.1034, 0, 0.4494], ["Se", "2a", 0.3927, 0, 0.1084], ["Se", "2a", 0.6344, 0, 0.9905], ["Se", "2a", 0.8526, 0, 0.5953]], "relaxed_in": "r²SCAN+rVV10", "starting_structure": "a calculated one from the Alexandria database"}, "ground_state": {"method": "r²SCAN+rVV10", "program": "dft", "energy_above_hull_meV_per_atom": 10, "magnetic_order": "none"}, "notes_on_the_results": {"notes": ["The longitudinal e is largest in size along (x, y, z) = (−0.36, 0.84, 0.40), at +0.48 C/m². Of that, +0.09 comes from the electrons with the atoms held, and +0.39 from the atoms' shifts, which follow the vibration at 170 cm⁻¹ (89% Se, by kinetic energy).", "A plate's most nearly longitudinal thickness vibration has a coupling k² of up to 0.9%, with the plate's normal along (x, y, z) = (0.72, 0.00, 0.69). Along it, the static permittivity with the cell held is 10.6, and the stiffness against stretching is 35 GPa. A shear thickness vibration's k² is too unsure to count as a result, since a small error in the forces would change it by more than a quarter.", "In a film that its substrate holds in the plane, the transverse coefficient e₃₁,f, which is the charge on its faces for a stretch in the plane, is up to 0.62 C/m² in size, with the film's normal along (x, y, z) = (−0.48, 0.80, 0.36). With that normal, e₃₁,f is −0.62 C/m² for a stretch along (x, y, z) = (−0.34, −0.55, 0.77), against −0.07 for one across that. Of the −0.62, −0.19 comes from the electrons with the atoms held, and −0.43 from the atoms' shifts, to which the vibration at 170 cm⁻¹ (89% Se, by kinetic energy) gives −0.24. Its square over the permittivity is too unsure to count as a result, since a small error in the forces would change that by more than a quarter.", "The strain coefficients d are too unsure to count one by one, since together they would change by more than a quarter with C₁₁, C₂₂, … C₆₆ each 1 GPa stiffer and the vibrations stiffer by their likely error. Most of that change comes from the elastic constants. So stiffened, the largest longitudinal d would be 18.0 pC/N, a plate's largest voltage coefficient g would be 164 mV m/N and the largest shear coefficient would be 27.5 pC/N. The hydrostatic coefficient, which is the polarisation that an equal pressure on all sides gives, is less sensitive, and is 6.2 pC/N in size.", "Those oversensitive figures came out as follows: the shear k² 4.3%, e₃₁,f²/ε 2.3 GPa, the largest longitudinal d 29.0 pC/N, a plate's largest g 256.9 mV m/N and the largest shear coefficient 43.7 pC/N.", "The remaining notes are on the crystal's structure and ground state.", "The crystal lies 10 meV per atom above another structure of this formula, one built by analogy with a form of NbIrTe₄, in space group Pmn2_1.", "In r²SCAN+rVV10, a gap as narrow as this crystal's is often half the real one, or less."]}, "run_times": {"this_property": ["r²SCAN+rVV10 finite-difference Γ-point phonons with their ground state (6 atoms, 336 k-points): 2.9 min on 16 vCPUs (Intel Xeon).", "r²SCAN DFPT permittivity and Born charges with their ground state (6 atoms, 336 k-points, 2,304-point k-mesh for the density and further k-points of its own for the field's response): 6.3 min on 16 vCPUs (Intel Xeon).", "r²SCAN+rVV10 single point with Berry-phase polarisation, 9 runs (6 atoms, 1,352 k-points): 29 to 87 s each on 16 vCPUs (Intel Xeon), summing to 7.5 min.", "Together these used 4.5 vCPU-hours."]}}